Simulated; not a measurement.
{"material": "amorphous SiO₂/largely crystalline HfO₂ with an oxide layer of 75% Sr and 25% Li", "family": "dipole layers between amorphous silica and largely crystalline hafnia", "design": {"dopant": "Sr", "codopant": "Li", "share": 25}, "added_cations_1e14_per_cm2": {"Li": 1.81, "Sr": 5.44}, "method": "Learned potentials made this structure. NEP89 quenched the two films, and PET-MAD relaxed them, and then, with every mass set to 25 u, melted the middle of the stack at 5000 K, held it at 3200 K for 4.5 ps, cooled it to 1400 K in 9 ps and then to 100 K, and relaxed it. r²SCAN at 500 eV (PAW, Γ point, dipole correction) then relaxed it for up to 12 steps, towards 0.12 eV/Å. Atoms tagged 0 stayed where the potentials put them, and those tagged 2 moved as one body. The undoped stacks' and crystalline oxides' values were calculated beforehand in the DFT code, with the same PAW files. A threshold shift is the vacuum step of a blank, which is the same stack with a layer of HfO₂, less this stack's.", "check_against_measurements": "This method missed its check: for six elements, differences between mean shifts were 0.32 V off, where 0.25 was allowed and predicting no change gives 0.44. That supports a large change's direction, and not its size. The other quantities are unchecked. No measured shift was compared for Li. Measured with Sr alone, in other stacks: the most negative of five caps of unknown dose (Kirsch et al., Applied Physics Letters, 2008), whose shifts were 0.25 to 0.6 V in size (Sivasubramani et al., VLSI Symposium 2007).", "limits": "There is no silicon channel, gate metal or fixed charge, and the layer was put at the interface by hand. The potentials have no explicit long-range electrostatics. PET-MAD's energies favour large dipoles more than r²SCAN's do, so it probably exaggerates differences between layers. The slab's free faces can set its gap. The melt's height is fixed by an assumed volume for each oxide, which the added thickness mostly repeats.", "note": "This is one small glass. Its step scatters from glass to glass by 0.6 to 1.2 V, depending on the layer, so only the mean of many is a prediction. A state's shares are as the DFT code divides it among the atoms, and another division would give other shares.", "zero_of_the_shifts": "The blank only adds HfO₂ to HfO₂, which should shift nothing, yet its vacuum step lies 0.26 ± 0.05 V from that of the stack with no layer, for an unknown cause. So the zero of these shifts is unsure by about that much, and those from the blank were mostly more negative than the measured ones.", "threshold_shift_of_all_cells_V": {"mean": -1.219, "standard_error": 0.075, "cells": 128, "mean_from_the_stack_with_no_layer": -0.954}, "r2SCAN": {"vacuum_step_hafnia_less_silica_eV": 1.396, "slab_gap_eV": 3.097, "highest_filled_state_shares": {"Si": 0.0, "O": 0.95, "Hf": 0.05, "Sr": 0.0, "Li": 0.0}, "lowest_empty_state_shares": {"Si": 0.25, "O": 0.71, "Hf": 0.0, "Sr": 0.02, "Li": 0.02}, "threshold_shift_V": -3.012, "largest_force_left_eV_per_angstrom": 0.069, "dopants": {"Li": {"effective_coordination_number": 3.12, "oxygen_bond_angstrom": 1.988, "share_of_its_oxygens_on_Si": 0.57, "share_of_its_oxygens_on_Hf": 0.43}, "Sr": {"effective_coordination_number": 4.86, "oxygen_bond_angstrom": 2.501, "share_of_its_oxygens_on_Si": 0.61, "share_of_its_oxygens_on_Hf": 0.44}}, "Si_O_Si_bridges": 43, "oxygens_on_one_Si": 10, "O_O_bonds": 0}, "structure_from_the_learned_potentials": {"cell_angstrom": [10.5, 10.5, 29.0], "elements": "Si O Si O O O O O O Si O O O O Si Si O Si O Si O O O O Si O Si Si O O Si O O Si Si Si O O O Si O Si O O O Si Si Si Si O O O O O O O O O O O Si Si O O Si O O Si O O O O Hf O O O O O O O O O O O Hf Hf Hf O Hf O O O O O Hf Hf O O Hf O Hf O O O Hf O O O O Hf Hf O O Hf O O O O Hf Hf O O Hf Hf O O Hf O O Hf O O O Hf Hf O O O Hf O Hf O Hf O O O O Sr Sr O Sr Sr Sr O O O Sr Li Li", "tags": "111010101100101011100001100001100000100110101101111001101110001000011100111121222112111212221112212122221211222122212111211211122111122112212222111111111111111", "positions_angstrom": [[6.225, 9.672, 10.856], [10.479, 0.898, 10.531], [0.774, 8.371, 13.287], [9.895, 1.526, 6.342], [6.346, 2.158, 12.322], [2.95, 8.216, 5.619], [5.089, 7.841, 14.982], [3.954, 6.67, 9.044], [8.915, 1.411, 12.674], [10.312, 0.726, 12.179], [7.539, 0.433, 5.573], [5.524, 9.154, 5.544], [10.29, 7.571, 14.264], [8.316, 4.594, 7.985], [6.264, 7.992, 16.111], [4.426, 3.384, 8.867], [3.739, 1.492, 12.318], [6.916, 5.347, 8.663], [1.946, 2.534, 10.612], [0.412, 2.685, 6.884], [1.203, 8.597, 7.531], [1.874, 0.763, 8.509], [1.94, 2.366, 6.468], [6.314, 6.747, 8.038], [8.27, 5.378, 11.486], [10.326, 4.081, 6.319], [7.068, 9.426, 6.014], [8.041, 10.284, 8.614], [0.317, 2.795, 8.513], [5.638, 8.399, 10.038], [2.328, 2.412, 12.228], [9.375, 7.399, 7.565], [2.1, 6.208, 7.114], [9.219, 7.242, 5.947], [4.06, 9.236, 6.274], [2.875, 1.327, 7.319], [2.51, 3.684, 13.114], [3.12, 4.274, 8.539], [8.546, 5.795, 5.622], [7.854, 2.698, 12.778], [7.284, 9.322, 16.066], [1.636, 7.568, 6.341], [7.26, 6.741, 15.758], [5.764, 4.244, 8.514], [7.314, 5.651, 10.187], [5.069, 1.799, 11.393], [8.265, 1.59, 6.45], [5.115, 7.731, 8.681], [0.496, 6.778, 10.674], [4.662, 3.025, 10.424], [7.685, 10.03, 10.152], [0.289, 7.352, 5.414], [3.415, 0.221, 6.275], [1.132, 7.362, 12.009], [2.13, 8.809, 13.979], [9.588, 9.929, 8.278], [7.853, 6.167, 12.786], [5.312, 0.484, 10.495], [10.321, 9.658, 12.654], [7.849, 1.303, 8.029], [10.303, 8.498, 8.328], [2.657, 5.803, 8.588], [1.487, 5.939, 9.698], [7.112, 9.356, 7.646], [8.732, 4.411, 6.441], [4.313, 8.902, 7.825], [8.168, 8.371, 5.413], [1.033, 1.691, 9.574], [1.123, 1.443, 12.839], [10.445, 8.058, 9.857], [4.19, 2.051, 7.965], [7.878, 3.098, 5.948], [4.1, 10.07, 17.943], [7.735, 3.471, 14.158], [0.673, 5.964, 19.834], [0.769, 8.483, 19.768], [0.731, 4.264, 23.586], [4.298, 3.208, 19.571], [4.232, 4.264, 23.586], [0.732, 9.513, 23.587], [9.484, 1.855, 21.577], [4.207, 0.713, 19.798], [0.715, 3.199, 19.652], [7.732, 9.512, 23.586], [7.916, 9.935, 18.027], [4.25, 4.659, 18.071], [5.852, 7.308, 19.434], [4.233, 9.513, 23.586], [2.526, 7.382, 19.466], [5.983, 9.83, 21.767], [5.98, 1.857, 21.577], [9.483, 9.83, 21.766], [7.774, 5.962, 19.96], [4.207, 8.529, 19.606], [0.691, 4.68, 18.127], [2.481, 8.362, 23.157], [4.229, 7.073, 23.524], [6.096, 0.499, 18.027], [9.483, 3.113, 23.159], [6.014, 5.792, 18.091], [4.233, 5.698, 22.056], [7.734, 4.264, 23.587], [7.735, 7.071, 23.527], [4.234, 1.823, 23.533], [9.482, 7.306, 19.39], [2.482, 4.582, 21.768], [7.618, 8.432, 19.342], [9.645, 8.696, 17.837], [9.483, 4.577, 21.764], [5.983, 3.113, 23.16], [9.483, 8.362, 23.158], [7.817, 0.67, 19.874], [0.732, 7.071, 23.53], [4.234, 0.451, 22.061], [2.476, 7.108, 21.573], [4.217, 5.964, 19.921], [0.733, 1.822, 23.532], [2.314, 0.759, 17.975], [7.714, 4.608, 18.411], [0.738, 9.911, 18.359], [2.484, 1.86, 21.578], [9.546, 0.696, 17.894], [9.487, 2.079, 19.442], [2.482, 3.115, 23.161], [0.678, 0.685, 19.955], [2.387, 8.73, 17.71], [2.495, 2.138, 19.453], [5.984, 4.58, 21.768], [5.983, 7.106, 21.575], [6.006, 1.994, 19.444], [5.492, 8.297, 17.534], [9.359, 5.94, 17.896], [7.719, 3.211, 19.83], [7.734, 0.448, 22.059], [0.732, 5.7, 22.057], [0.896, 4.888, 16.113], [4.148, 4.727, 16.039], [7.732, 1.821, 23.529], [0.734, 0.45, 22.06], [6.291, 9.443, 12.414], [7.735, 5.697, 22.057], [9.486, 7.106, 21.575], [5.982, 8.363, 23.156], [2.484, 9.834, 21.769], [8.361, 3.738, 11.593], [2.556, 6.014, 18.001], [4.274, 0.432, 16.133], [2.503, 6.935, 15.78], [2.422, 3.086, 15.507], [2.455, 3.468, 17.879], [9.322, 5.51, 15.177], [8.081, 8.552, 13.77], [5.851, 5.282, 14.428], [6.142, 3.254, 17.753], [9.795, 5.693, 10.895], [9.396, 3.477, 17.878], [4.255, 9.883, 13.983], [9.805, 4.276, 9.402], [5.723, 1.607, 16.542]]}, "structure_after_r2SCAN": {"cell_angstrom": [10.5, 10.5, 29.0], "elements": "Si O Si O O O O O O Si O O O O Si Si O Si O Si O O O O Si O Si Si O O Si O O Si Si Si O O O Si O Si O O O Si Si Si Si O O O O O O O O O O O Si Si O O Si O O Si O O O O Hf O O O O O O O O O O O Hf Hf Hf O Hf O O O O O Hf Hf O O Hf O Hf O O O Hf O O O O Hf Hf O O Hf O O O O Hf Hf O O Hf Hf O O Hf O O Hf O O O Hf Hf O O O Hf O Hf O Hf O O O O Sr Sr O Sr Sr Sr O O O Sr Li Li", "tags": "111010101100101011100001100001100000100110101101111001101110001000011100111121222112111212221112212122221211222122212111211211122111122112212222111111111111111", "positions_angstrom": [[6.222, 9.666, 10.822], [10.479, 0.88, 10.497], [0.721, 8.32, 13.243], [9.895, 1.526, 6.342], [6.365, 2.084, 12.223], [2.95, 8.216, 5.619], [4.913, 7.604, 14.754], [3.954, 6.67, 9.044], [8.935, 1.396, 12.614], [10.322, 0.689, 12.147], [7.539, 0.433, 5.573], [5.524, 9.154, 5.544], [10.227, 7.501, 14.182], [8.316, 4.594, 7.985], [6.067, 7.818, 15.894], [4.426, 3.384, 8.867], [3.735, 1.424, 12.243], [6.908, 5.351, 8.642], [1.955, 2.531, 10.574], [0.412, 2.685, 6.884], [1.203, 8.597, 7.531], [1.874, 0.763, 8.509], [1.94, 2.366, 6.468], [6.3, 6.74, 7.992], [8.252, 5.335, 11.436], [10.326, 4.081, 6.319], [7.068, 9.426, 6.014], [8.041, 10.284, 8.614], [0.317, 2.795, 8.513], [5.663, 8.373, 10.016], [2.35, 2.382, 12.181], [9.375, 7.399, 7.565], [2.1, 6.208, 7.114], [9.219, 7.242, 5.947], [4.06, 9.236, 6.274], [2.875, 1.327, 7.319], [2.57, 3.662, 13.034], [3.12, 4.274, 8.539], [8.546, 5.795, 5.622], [7.854, 2.652, 12.685], [7.03, 9.183, 15.822], [1.636, 7.568, 6.341], [7.112, 6.611, 15.572], [5.764, 4.244, 8.514], [7.289, 5.67, 10.156], [5.064, 1.746, 11.337], [8.265, 1.59, 6.45], [5.117, 7.72, 8.67], [0.469, 6.739, 10.645], [4.668, 3.013, 10.412], [7.69, 10.026, 10.144], [0.289, 7.352, 5.414], [3.415, 0.221, 6.275], [1.109, 7.303, 11.973], [2.072, 8.757, 13.912], [9.588, 9.929, 8.278], [7.834, 6.097, 12.734], [5.294, 0.45, 10.4], [10.306, 9.622, 12.59], [7.849, 1.303, 8.029], [10.303, 8.498, 8.328], [2.657, 5.803, 8.588], [1.484, 5.932, 9.676], [7.112, 9.356, 7.646], [8.732, 4.411, 6.441], [4.313, 8.902, 7.825], [8.168, 8.371, 5.413], [1.032, 1.685, 9.566], [1.137, 1.417, 12.789], [10.422, 8.035, 9.844], [4.19, 2.051, 7.965], [7.878, 3.098, 5.948], [3.88, 9.855, 17.736], [7.703, 3.436, 14.044], [0.465, 5.727, 19.597], [0.551, 8.246, 19.52], [0.52, 4.012, 23.344], [4.106, 2.964, 19.364], [4.021, 4.013, 23.344], [0.521, 9.262, 23.344], [9.273, 1.603, 21.334], [3.979, 0.469, 19.555], [0.506, 2.962, 19.42], [7.521, 9.261, 23.343], [7.704, 9.722, 17.841], [4.051, 4.432, 17.897], [5.647, 7.077, 19.206], [4.022, 9.261, 23.344], [2.315, 7.158, 19.238], [5.772, 9.579, 21.524], [5.77, 1.606, 21.334], [9.272, 9.578, 21.523], [7.578, 5.719, 19.709], [4.005, 8.299, 19.378], [0.503, 4.44, 17.922], [2.27, 8.111, 22.915], [4.018, 6.821, 23.282], [5.883, 0.269, 17.817], [9.272, 2.862, 22.916], [5.818, 5.572, 17.842], [4.022, 5.446, 21.814], [7.523, 4.012, 23.344], [7.524, 6.82, 23.284], [4.023, 1.572, 23.291], [9.27, 7.064, 19.156], [2.271, 4.33, 21.526], [7.403, 8.195, 19.114], [9.414, 8.462, 17.601], [9.272, 4.326, 21.522], [5.772, 2.861, 22.917], [9.272, 8.11, 22.915], [7.627, 0.42, 19.626], [0.521, 6.82, 23.288], [4.023, 0.199, 21.818], [2.266, 6.857, 21.33], [4.014, 5.728, 19.673], [0.522, 1.571, 23.29], [2.09, 0.529, 17.723], [7.511, 4.361, 18.185], [0.525, 9.667, 18.115], [2.273, 1.609, 21.336], [9.34, 0.465, 17.644], [9.286, 1.841, 19.205], [2.271, 2.863, 22.919], [0.475, 0.444, 19.704], [2.196, 8.495, 17.48], [2.282, 1.882, 19.232], [5.773, 4.329, 21.526], [5.772, 6.854, 21.332], [5.797, 1.765, 19.223], [5.279, 8.089, 17.3], [9.173, 5.706, 17.648], [7.506, 2.964, 19.596], [7.523, 0.196, 21.817], [0.521, 5.448, 21.814], [0.733, 4.618, 15.899], [3.947, 4.522, 15.851], [7.522, 1.57, 23.286], [0.523, 0.198, 21.817], [6.278, 9.451, 12.372], [7.524, 5.445, 21.815], [9.275, 6.854, 21.332], [5.771, 8.111, 22.914], [2.273, 9.582, 21.527], [8.345, 3.688, 11.469], [2.345, 5.779, 17.783], [4.072, 0.303, 15.939], [2.385, 6.653, 15.571], [2.276, 2.789, 15.384], [2.273, 3.237, 17.691], [9.191, 5.385, 15.073], [8.025, 8.429, 13.721], [5.668, 5.102, 14.347], [5.936, 3.024, 17.519], [9.771, 5.648, 10.826], [9.19, 3.238, 17.653], [4.202, 9.736, 13.872], [9.703, 4.116, 9.513], [5.55, 1.413, 16.371]]}, "run_times": ["melt and quench of 2 cells with the learned potential PET-MAD, 64 runs (159 atoms): 2,457 to 6,247 s each on 4 vCPUs (AMD EPYC, Intel Xeon).", "r²SCAN relaxation, 128 runs (159 atoms): 148 to 805 s each on 16 vCPUs (AMD EPYC, Intel Xeon).", "HSE06 single point, 4 runs (159 atoms): 485 to 818 s each on 16 vCPUs (AMD EPYC, Intel Xeon)."]}